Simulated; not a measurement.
{"formula": "Bi3Mg2Sb3O14", "space_group": "R-3m", "property": "relaxed structure and formation energy", "method": {"name": "r²SCAN", "program": "dft", "known_error": "On oxides and halides in our tests, it missed measured formation enthalpies by 0.07 eV per atom and volumes by 1% on average. Its competing phases and elements may have used any of our builds. Put on one zero, their energies agreed within 0.13 meV per atom in nine of ten, but about one magnetic run in fifty ended in another state."}, "notes": ["The values with spin–orbit coupling rest on a further run, with no atom moved. All the others leave it out. In our tests on four compounds of Pb, formation energies lay 0.12 eV per atom below measured enthalpies on average without the coupling, and 0.03 below with it.", "The hull is built from a list of measured and predicted phases of these elements, in the same method. Most of those were relaxed by a learned potential and then loosely by DFT, which in a few left the potential's cell as it was.", "Without spin–orbit coupling, which lowers free atoms of Tl, Pb, Bi and Po, the cohesive energy is too high.", "A label such as Mg1 counts that element's sites, in the structure's order.", "Our list of phases has no other structure of this formula, so none was compared.", "With spin–orbit coupling a gap in r²SCAN is usually too narrow, so it needn't be nearer the real one than the gap without."], "caution": "Some of these results are doubtful; see the notes after them.", "values": {"formation_energy_eV_per_atom": -1.779, "energy_above_hull_meV_per_atom": 7, "cohesive_energy_eV_per_atom": 4.4, "band_gap_eV": 3.29, "gap_is_direct": false, "least_direct_gap_eV": 3.43, "density_g_per_cm3": 7.49, "volume_Å3_per_atom": 12.74, "magnetic_order": "none", "formation_energy_with_spin_orbit_eV_per_atom": -1.701, "band_gap_with_spin_orbit_eV": 2.8, "least_direct_gap_with_spin_orbit_eV": 2.94, "dimensions_of_bonding": 3, "is_polar": false, "nearest_neighbours_Å": {"Sb–O": 1.95, "Mg–O": 1.97, "Bi–O": 2.35}, "neighbours": {"Bi": "8 O (2 at 2.35, 4 at 2.53 and 2 at 2.63 Å)", "Mg1": "8 O (2 at 1.97 and 6 at 2.57 Å, the nearest two 180° apart)", "Mg2": "6 O at 2.10 Å [MgO₆ octahedron, angles 82 to 98°]", "Sb": "6 O (2 at 1.95 and 4 at 2.00 Å) [SbO₆ octahedron, angles 83 to 97°]", "O1": "1 Mg at 1.97 Å and 3 Bi at 2.35 Å", "O2": "2 Sb at 2.00 Å (136° apart), 1 Mg at 2.57 Å and 1 Bi at 2.63 Å", "O3": "1 Sb at 1.95 Å, 1 Mg at 2.10 Å and 2 Bi at 2.53 Å"}, "shortest_distances_of_other_pairs_Å": {"Bi–Mg": 3.64, "Bi–Sb": 3.64, "Mg–Sb": 3.64, "Bi–Bi": 3.7, "Sb–Sb": 3.7}, "lowest_mixture_of_other_formulas": [{"formula": "BiSbO4", "space_group": "C2/c", "share_of_atoms": 0.409, "formation_energy_eV_per_atom": -1.516, "structure_is_from": "the Materials Project"}, {"formula": "Mg4Sb2O9", "space_group": "P-3c1", "share_of_atoms": 0.341, "formation_energy_eV_per_atom": -2.375, "structure_is_from": "Alexandria"}, {"formula": "Bi3SbO7", "space_group": "P-1", "share_of_atoms": 0.25, "formation_energy_eV_per_atom": -1.423, "structure_is_from": "the Materials Project"}], "energy_above_that_mixture_meV_per_atom": 7}, "structure": {"cell": {"a": 7.404, "c": 17.713}, "sites": [["Bi", "9d", 0.5, 0, 0.5], ["Mg", "3a", 0, 0, 0], ["Mg", "3b", 0, 0, 0.5], ["Sb", "9e", 0.5, 0, 0], ["O", "6c", 0, 0, 0.1113], ["O", "18h", 0.1345, 0.8655, 0.6866], ["O", "18h", 0.1426, 0.8574, 0.4419]], "relaxed_in": "r²SCAN", "before_relaxation": {"source": "a guess, made by putting other elements into another crystal's structure, and relaxing or resizing it with learned potentials", "space_group": "R-3m", "cell": {"a": 7.408, "c": 17.712}, "sites": [["Bi", "9d", 0.5, 0, 0.5], ["Mg", "3a", 0, 0, 0], ["Mg", "3b", 0, 0, 0.5], ["Sb", "9e", 0.5, 0, 0], ["O", "6c", 0, 0, 0.1115], ["O", "18h", 0.1351, 0.8649, 0.687], ["O", "18h", 0.1423, 0.8577, 0.442]]}}, "notes_on_the_results": {"notes": ["A learned potential took the relaxation's first steps, and DFT finished it. Its relaxation looked for no distortion of lower symmetry, except any that an order of spins or orbitals brings. A separate calculation of its harmonic phonons, in the same method, gave an imaginary mode. That may mean that the crystal would distort at 0 K. These values are for the structure as given.", "Through its 8 O, Bi shares edges with 4 Bi, 4 Mg and 4 Sb. Through its 8 O, Mg1 shares edges with 6 Bi and 6 Sb. Through its 6 O, Mg2 shares edges with 6 Bi, and corners with 6 Sb. Through its 6 O, Sb shares edges with 4 Bi and 2 Mg, and corners with 2 Mg and 4 Sb (Sb–O–Sb 136°).", "The formation energy is relative to rhombohedral Bi, hcp Mg, rhombohedral Sb and O₂ molecules.", "The relaxed crystal is itself among the listed phases, one built by analogy with a form of Bi₃Mn₂Sb₃O₁₄.", "No moments survive from a start with parallel spins.", "The band gap is indirect, from the zone-boundary point k = (0, 0.5, 1) to the zone-boundary point k = (0, 0, 1.5). The least direct gap lies at the zone-boundary point k = (0, 0, 1.5). Here k is in the reciprocal axes of the conventional cell.", "Without spin–orbit coupling, a wide gap in r²SCAN of an oxide of Bi is typically within about 10% of the measured edge of absorption."]}, "run_times": {"relaxation_and_ground_state": ["The learned potential PET-MAD, first guess at the structure, which DFT may not use (22 atoms): 10 s on 4 vCPUs (Intel Xeon).", "r²SCAN single point, 3 runs (22 atoms): from 9 s (3×3×3 k-mesh) to 20 s (5×5×5 k-mesh) on 4 vCPUs (AMD EPYC), summing to 47 s.", "r²SCAN relaxation (22 atoms, 50 k-points, 5 steps): 7 s on 16 vCPUs (AMD EPYC).", "r²SCAN single point with band energies (22 atoms, 50 k-points, bands at 34 k-points): 9 s on 16 vCPUs (AMD EPYC).", "r²SCAN single point with band energies (22 atoms, 50 k-points, bands at 8 k-points): 13 s on 4 vCPUs (AMD EPYC).", "r²SCAN+SOC single point with band energies, 2 runs (22 atoms, 3×3×3 k-mesh): 10 s (with a search for the band edges over many further k-points) and 15 s (bands at 9 k-points) on 16 vCPUs (AMD EPYC).", "Together these used 16 vCPU-minutes."]}}